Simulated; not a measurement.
{"formula": "NaFeGe2O6", "space_group": "C2/c", "property": "electric field gradients and quadrupole couplings", "method": {"name": "r²SCAN+U (U = 2.5 eV on Fe)", "program": "dft", "known_error": "In our tests on 74 crystals, none a known magnet or with a U, 83 quadrupole couplings lay typically 10% from the measured ones, but small ones can be far off, and in four salts with nearly degenerate d orbitals Fe's Mössbauer splittings were mostly 1.6 to 3 times too large."}, "notes": ["The gradients are for atoms at rest. Vzz is the tensor's principal value of largest size. A coupling is the size of eQVzz/h, for the isotope's tabulated quadrupole moment Q (Stone, IAEA, INDC(NDS)-0833, 2021). A site's number counts its element's sites in the structure's order.", "The gradients are those of the magnetic state, whose order, uneven filling of the orbitals or slight distortion can give a site a gradient or an asymmetry that the structure's symmetry forbids. Where it makes a site's atoms differ, the largest is given. An NQR line leaves out the hyperfine field of that order, which would split it.", "The remaining notes are on the crystal's structure and ground state.", "In our tests on oxides, the gap in r²SCAN with a U missed measured ones by 0.5 eV on average, and was about as often too wide as too narrow.", "r²SCAN+U can choose the wrong magnetic order, or give one to a crystal that really has none."], "structure": {"cell": {"a": 10.042, "b": 8.911, "c": 5.522, "beta": 107.65}, "sites": [["Na", "4e", 0, 0.1994, 0.25], ["Fe", "4e", 0, 0.5969, 0.25], ["Ge", "8f", 0.2121, 0.0938, 0.7698], ["O", "8f", 0.1053, 0.4187, 0.1308], ["O", "8f", 0.1382, 0.0078, 0.985], ["O", "8f", 0.1426, 0.2713, 0.6973]], "relaxed_in": "r²SCAN+U (U = 2.5 eV on Fe)", "starting_structure": "a calculated one from the Materials Project"}, "values": {"sites": {"Na": {"Vzz_1e21_V_per_m2": 1.13, "asymmetry": 0.75, "Vzz_axis": "at 54° to its shortest bond (to O)", "isotope": "23Na", "quadrupole_coupling_size_MHz": 2.84, "highest_NQR_line_MHz": 1.55}, "Fe": {"Vzz_1e21_V_per_m2": -1.84, "asymmetry": 0.07}, "Ge": {"Vzz_1e21_V_per_m2": -6.22, "asymmetry": 0.45, "isotope": "73Ge", "quadrupole_coupling_size_MHz": 29.5, "highest_NQR_line_MHz": 4.83}, "O1": {"Vzz_1e21_V_per_m2": 8.71, "asymmetry": 0.65, "isotope": "17O", "quadrupole_coupling_size_MHz": 5.39, "highest_NQR_line_MHz": 1.51}, "O2": {"Vzz_1e21_V_per_m2": 11.4, "asymmetry": 0.49, "isotope": "17O", "quadrupole_coupling_size_MHz": 7.04, "highest_NQR_line_MHz": 2.03}, "O3": {"Vzz_1e21_V_per_m2": 10.3, "asymmetry": 0.15, "isotope": "17O", "quadrupole_coupling_size_MHz": 6.36, "highest_NQR_line_MHz": 1.9}}}, "ground_state": {"method": "r²SCAN+U", "program": "dft", "energy_above_hull_meV_per_atom": 0, "magnetic_order": "antiferromagnetic"}, "run_times": {"this_property": ["r²SCAN+U single point with electric field gradients (40 atoms, 84 k-points, spin-polarised): 77 s on 16 vCPUs (AMD EPYC)."]}}